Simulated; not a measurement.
{"material": "amorphous SiO₂/largely crystalline HfO₂ with an oxide layer of 50% P and 50% Yb, at 3.6×10¹⁴ cations/cm²", "family": "thinner and thicker dipole layers between amorphous silica and largely crystalline hafnia", "design": {"dopant": "P", "codopant": "Yb", "share": 50, "cations": 4}, "added_cations_1e14_per_cm2": {"P": 1.81, "Yb": 1.81}, "method": "Learned potentials made this structure. NEP89 quenched the two films, and PET-MAD relaxed them, and then, with every mass set to 25 u, melted the middle of the stack at 5000 K, held it at 3200 K for 4.5 ps, cooled it to 1400 K in 9 ps and then to 100 K, and relaxed it. r²SCAN in VASP at 420 eV (PAW, Γ point, dipole correction) then relaxed it for up to 12 steps, towards 0.12 eV/Å. Atoms tagged 0 stayed where the potentials put them, and those tagged 2 moved as one body. A threshold shift is the vacuum step of a blank, which is the same stack with a layer of HfO₂, less this stack's. The learned potential is poor for open 4f shells, so it melted Lu in place of Yb, and only the DFT relaxation tells the two apart. There Yb is trivalent, with its 4f electrons held in the core, so their levels are left out of the gap. In trials with P alone, at eight cations a cell, no chain of bonds joined the silica to the hafnia in 3 of 16 cells. The shift of such a cell is that of two separate faces with the oxide between them, and not of a bonded gate stack. Our DFT code has no PAW file of Eu, Gd or Yb with 4f in the core, so VASP calculated these cells. The undoped ones are our DFT code's. The blank's layer has as many cations as this one. What HSE06 adds to the blank is taken from a blank with eight. No cell was tested for whether bonds still join the silica to the hafnia.", "check_against_measurements": "At this dose the method failed its check. With La, Al and Y, mean shifts from the blank were 0.165 V off, where predicting no shift gives 0.166, though the three came out in the measured order. From the stack with no layer, which wasn't the check's zero, they were 0.05 V off. The measured values were interpolated or scaled from other doses, and the other elements and quantities are unchecked at this one. No measured shift was compared for P. No measured shift was compared for Yb.", "limits": "There is no silicon channel, gate metal or fixed charge, and the layer was put at the interface by hand. The potentials have no explicit long-range electrostatics. PET-MAD's energies favour large dipoles more than r²SCAN's do, so it probably exaggerates differences between layers. The slab's free faces can set its gap. The melt's height is fixed by an assumed volume for each oxide, which the added thickness mostly repeats.", "note": "This is one small glass. Its step scatters from glass to glass by 0.6 to 1.2 V, depending on the layer, so only the mean of many is a prediction. A state's shares are of its weight inside VASP's PAW spheres, and another division would give other shares.", "zero_of_the_shifts": "The blank only adds HfO₂ to HfO₂, which should shift nothing, yet its vacuum step lies 0.21 ± 0.05 V from that of the stack with no layer, for an unknown cause. So the zero of these shifts is unsure by about that much, and those from the blank were mostly more negative than the measured ones. This layer's mean shift is negative from the blank and positive from the stack with no layer, so the calculation doesn't show which way it moves a threshold.", "threshold_shift_of_all_cells_V": {"mean": -0.205, "standard_error": 0.078, "cells": 126, "mean_from_the_stack_with_no_layer": 0.014}, "r2SCAN": {"vacuum_step_hafnia_less_silica_eV": -0.539, "slab_gap_eV": 4.527, "highest_filled_state_shares": {"Si": 0.0, "O": 0.9, "Hf": 0.01, "P": 0.0, "Yb": 0.08}, "lowest_empty_state_shares": {"Si": 0.0, "O": 0.15, "Hf": 0.85, "P": 0.0, "Yb": 0.0}, "threshold_shift_V": -1.173, "largest_force_left_eV_per_angstrom": 0.301, "dopants": {"P": {"effective_coordination_number": 3.94, "oxygen_bond_angstrom": 1.543, "share_of_its_oxygens_on_Si": 0.12, "share_of_its_oxygens_on_Hf": 0.75}, "Yb": {"effective_coordination_number": 5.48, "oxygen_bond_angstrom": 2.212, "share_of_its_oxygens_on_Si": 0.42, "share_of_its_oxygens_on_Hf": 0.5}}, "Si_O_Si_bridges": 45, "oxygens_on_one_Si": 6, "O_O_bonds": 0}, "structure_from_the_learned_potentials": {"cell_angstrom": [10.5, 10.5, 29.0], "elements": "Si O Si O O O O Si Si Si O Si Si O O O O O Si O O O Si Si O O Si O O Si Si O Si O O O O O Si O O Si O O O O O Si Si O O O O Si Si O O O O O O Si Si O O O O Si O Si O O O Hf Hf O Hf Hf O Hf Hf O O O O O O O O O Hf Hf Hf O O O O O O O Hf Hf Hf Hf O O O O Hf O O O Hf O O Hf O O O O O Hf O O O O O Hf O O O O Hf O Hf Hf Hf Hf O O O O O Hf O P O Yb O O O O O O Yb P", "tags": "111110010000110110011101010101100001001110000101001011000001110010111011222111211211211111222111121211121212111112122212112122121112111112111221111111111111", "positions_angstrom": [[6.179, 6.262, 9.794], [9.966, 1.153, 14.35], [0.746, 3.977, 10.761], [4.41, 2.662, 9.992], [7.349, 0.246, 10.272], [4.228, 0.771, 6.265], [3.615, 0.023, 8.619], [0.718, 6.902, 10.188], [8.544, 1.323, 6.381], [1.654, 8.799, 6.885], [7.317, 7.693, 6.362], [6.32, 3.353, 6.417], [7.382, 6.003, 12.525], [7.274, 2.946, 10.134], [10.498, 6.438, 8.806], [6.947, 6.702, 11.135], [0.588, 5.56, 11.101], [3.289, 8.769, 6.716], [4.272, 9.977, 7.234], [8.124, 10.034, 12.805], [0.298, 10.286, 12.5], [8.52, 6.737, 13.379], [1.027, 1.058, 6.096], [5.857, 3.181, 9.406], [3.034, 5.487, 8.282], [8.076, 1.923, 12.276], [7.544, 6.204, 7.004], [0.162, 8.274, 10.849], [8.376, 9.32, 8.245], [4.727, 1.675, 13.235], [8.287, 3.212, 11.364], [3.107, 3.1, 7.391], [0.102, 6.146, 7.226], [7.594, 2.522, 5.832], [7.888, 10.376, 5.965], [9.816, 3.232, 10.818], [9.104, 5.886, 6.698], [1.35, 9.315, 8.427], [3.617, 3.482, 11.192], [9.846, 0.145, 10.047], [2.286, 7.243, 10.033], [2.081, 4.222, 7.926], [1.308, 1.248, 7.702], [0.946, 4.78, 6.919], [2.177, 1.953, 5.318], [1.995, 3.08, 11.49], [8.712, 1.345, 8.025], [7.238, 0.576, 11.889], [7.343, 9.203, 6.965], [6.665, 4.953, 6.424], [5.612, 1.974, 14.504], [1.139, 9.95, 5.838], [5.669, 0.721, 12.232], [3.441, 6.187, 9.689], [8.544, 0.18, 9.149], [5.803, 9.532, 7.357], [6.145, 2.661, 7.895], [0.892, 7.412, 6.576], [7.179, 6.339, 8.583], [7.858, 4.52, 12.182], [1.284, 3.759, 9.242], [9.522, 10.311, 13.64], [2.012, 0.276, 8.813], [4.918, 3.121, 5.58], [3.448, 5.066, 10.877], [10.025, 1.533, 5.736], [4.475, 3.16, 12.493], [0.429, 9.873, 10.927], [5.658, 4.753, 9.646], [3.613, 2.255, 6.091], [4.796, 7.082, 9.631], [9.591, 9.068, 14.685], [2.108, 9.605, 21.833], [9.114, 7.933, 22.964], [0.374, 5.497, 21.355], [2.128, 7.002, 17.383], [9.108, 2.608, 20.74], [7.578, 5.314, 17.588], [9.123, 4.507, 21.861], [3.756, 5.633, 17.36], [5.615, 7.823, 19.212], [7.364, 6.688, 23.091], [0.301, 6.354, 19.319], [7.369, 1.0, 20.551], [5.612, 1.541, 22.538], [3.882, 8.792, 19.624], [5.613, 9.615, 18.048], [7.092, 5.754, 15.592], [2.186, 1.832, 18.849], [5.62, 1.609, 18.772], [3.855, 0.206, 22.37], [7.356, 0.205, 22.382], [5.611, 7.942, 22.957], [3.731, 6.18, 19.358], [1.906, 4.444, 17.669], [9.167, 9.723, 18.127], [2.073, 9.786, 18.199], [3.866, 9.128, 23.674], [3.689, 1.11, 16.796], [9.114, 1.537, 22.554], [0.355, 0.309, 18.646], [2.3, 2.551, 16.962], [3.908, 0.204, 18.624], [3.874, 5.5, 21.354], [5.686, 6.404, 17.754], [2.113, 1.541, 22.536], [3.224, 1.129, 13.456], [2.103, 7.034, 21.157], [8.523, 7.556, 15.162], [3.887, 3.57, 20.328], [9.044, 7.002, 17.141], [3.874, 0.995, 20.547], [2.123, 2.63, 20.765], [5.624, 4.514, 21.85], [7.366, 8.788, 19.613], [0.353, 0.203, 22.381], [5.605, 7.033, 21.151], [3.864, 6.686, 23.094], [7.145, 3.494, 17.166], [0.36, 9.123, 23.682], [4.52, 6.336, 15.442], [7.337, 0.201, 18.604], [7.354, 9.126, 23.682], [9.442, 4.381, 17.712], [2.123, 4.511, 21.852], [0.364, 6.682, 23.1], [7.356, 3.586, 20.288], [7.379, 5.498, 21.353], [0.365, 3.605, 20.339], [0.4, 1.575, 16.989], [9.348, 3.588, 15.195], [5.613, 9.606, 21.822], [8.97, 2.392, 16.824], [0.351, 8.874, 19.731], [0.432, 5.693, 17.394], [9.153, 7.91, 19.233], [5.62, 2.552, 20.695], [2.11, 7.937, 22.962], [7.538, 0.984, 16.723], [7.611, 6.188, 19.407], [0.351, 1.062, 20.55], [9.117, 7.03, 21.156], [9.108, 9.601, 21.836], [2.092, 7.922, 19.236], [9.039, 1.765, 18.807], [0.17, 4.124, 14.655], [1.401, 3.219, 15.133], [1.284, 1.816, 13.304], [6.514, 7.976, 15.01], [0.339, 5.546, 15.26], [0.256, 3.927, 13.164], [1.752, 0.239, 10.429], [4.118, 3.757, 16.832], [5.971, 6.055, 13.426], [5.605, 2.167, 16.514], [5.91, 6.54, 14.913]]}, "structure_after_r2SCAN": {"cell_angstrom": [10.5, 10.5, 29.0], "elements": "Si O Si O O O O Si Si Si O Si Si O O O O O Si O O O Si Si O O Si O O Si Si O Si O O O O O Si O O Si O O O O O Si Si O O O O Si Si O O O O O O Si Si O O O O Si O Si O O O Hf Hf O Hf Hf O Hf Hf O O O O O O O O O Hf Hf Hf O O O O O O O Hf Hf Hf Hf O O O O Hf O O O Hf O O Hf O O O O O Hf O O O O O Hf O O O O Hf O Hf Hf Hf Hf O O O O O Hf O P O Yb O O O O O O Yb P", "tags": "111110010000110110011101010101100001001110000101001011000001110010111011222111211211211111222111121211121212111112122212112122121112111112111221111111111111", "positions_angstrom": [[6.244, 6.214, 9.849], [10.076, 0.924, 14.472], [0.784, 3.926, 10.777], [4.436, 2.615, 9.999], [7.396, 0.137, 10.332], [4.228, 0.771, 6.265], [3.615, 0.023, 8.619], [0.721, 6.868, 10.203], [8.544, 1.323, 6.381], [1.654, 8.799, 6.885], [7.317, 7.693, 6.362], [6.32, 3.353, 6.417], [7.519, 5.895, 12.548], [7.31, 2.763, 10.148], [10.498, 6.438, 8.806], [7.042, 6.631, 11.182], [0.596, 5.512, 11.11], [3.289, 8.769, 6.716], [4.272, 9.977, 7.234], [8.189, 9.907, 12.883], [0.323, 10.228, 12.498], [8.772, 6.515, 13.324], [1.027, 1.058, 6.096], [5.902, 3.114, 9.44], [3.034, 5.487, 8.282], [8.194, 1.791, 12.298], [7.544, 6.204, 7.004], [0.17, 8.256, 10.828], [8.376, 9.32, 8.245], [4.793, 1.627, 13.315], [8.323, 3.084, 11.376], [3.107, 3.1, 7.391], [0.102, 6.146, 7.226], [7.594, 2.522, 5.832], [7.888, 10.376, 5.965], [9.854, 3.186, 10.841], [9.104, 5.886, 6.698], [1.35, 9.315, 8.427], [3.652, 3.412, 11.223], [9.873, 0.141, 10.018], [2.296, 7.19, 10.063], [2.081, 4.222, 7.926], [1.308, 1.248, 7.702], [0.946, 4.78, 6.919], [2.177, 1.953, 5.318], [2.024, 3.033, 11.523], [8.712, 1.345, 8.025], [7.311, 0.456, 11.962], [7.343, 9.203, 6.965], [6.665, 4.953, 6.424], [5.647, 1.94, 14.603], [1.139, 9.95, 5.838], [5.75, 0.658, 12.334], [3.457, 6.14, 9.718], [8.544, 0.18, 9.149], [5.803, 9.532, 7.357], [6.145, 2.661, 7.895], [0.892, 7.412, 6.576], [7.179, 6.339, 8.583], [7.826, 4.373, 12.165], [1.317, 3.736, 9.254], [9.607, 10.111, 13.706], [2.012, 0.276, 8.813], [4.918, 3.121, 5.58], [3.481, 4.99, 10.875], [10.025, 1.533, 5.736], [4.53, 3.083, 12.511], [0.437, 9.858, 10.916], [5.791, 4.681, 9.754], [3.613, 2.255, 6.091], [4.834, 6.995, 9.698], [9.771, 8.801, 14.655], [2.412, 9.289, 21.943], [9.418, 7.617, 23.073], [0.679, 5.181, 21.465], [2.411, 6.737, 17.509], [9.416, 2.307, 20.88], [7.88, 5.066, 17.7], [9.428, 4.191, 21.97], [4.051, 5.387, 17.478], [5.894, 7.546, 19.354], [7.669, 6.372, 23.201], [0.606, 6.048, 19.449], [7.664, 0.69, 20.67], [5.917, 1.225, 22.647], [4.166, 8.505, 19.75], [5.888, 9.352, 18.203], [7.432, 5.463, 15.674], [2.466, 1.608, 18.952], [5.892, 1.338, 18.906], [4.16, -0.11, 22.48], [7.661, -0.111, 22.492], [5.916, 7.626, 23.067], [4.026, 5.884, 19.469], [2.174, 4.196, 17.764], [9.438, 9.47, 18.296], [2.359, 9.529, 18.365], [4.171, 8.812, 23.783], [3.944, 0.876, 16.937], [9.419, 1.221, 22.663], [0.629, 0.026, 18.771], [2.533, 2.303, 17.092], [4.186, -0.063, 18.746], [4.179, 5.184, 21.463], [6.002, 6.11, 17.921], [2.418, 1.225, 22.645], [3.272, 1.099, 13.536], [2.408, 6.718, 21.266], [9.039, 7.102, 15.172], [4.192, 3.267, 20.47], [9.362, 6.749, 17.312], [4.138, 0.698, 20.668], [2.432, 2.327, 20.901], [5.929, 4.198, 21.96], [7.642, 8.491, 19.736], [0.658, -0.113, 22.49], [5.91, 6.718, 21.261], [4.169, 6.37, 23.204], [7.415, 3.245, 17.35], [0.664, 8.807, 23.792], [4.906, 6.198, 15.642], [7.607, -0.082, 18.73], [7.658, 8.81, 23.792], [9.753, 4.103, 17.801], [2.428, 4.195, 21.962], [0.669, 6.366, 23.21], [7.66, 3.266, 20.451], [7.684, 5.182, 21.463], [0.67, 3.297, 20.48], [0.676, 1.297, 17.096], [9.44, 3.361, 15.319], [5.918, 9.29, 21.931], [9.228, 2.136, 16.982], [0.637, 8.575, 19.84], [0.701, 5.446, 17.558], [9.424, 7.629, 19.368], [5.925, 2.248, 20.83], [2.415, 7.621, 23.072], [7.793, 0.748, 16.869], [7.941, 5.867, 19.533], [0.659, 0.754, 20.668], [9.422, 6.714, 21.265], [9.412, 9.285, 21.946], [2.381, 7.648, 19.372], [9.339, 1.502, 18.938], [0.214, 3.965, 14.774], [1.483, 3.156, 15.274], [1.315, 1.704, 13.39], [7.029, 7.721, 15.199], [0.249, 5.447, 15.34], [0.309, 3.796, 13.283], [1.76, 0.234, 10.43], [4.375, 3.52, 16.962], [6.21, 5.981, 13.565], [5.864, 1.935, 16.641], [6.288, 6.368, 15.079]]}, "run_times": ["melt and quench of 2 cells with the learned potential PET-MAD, 64 runs (156 atoms): 1,892 to 5,159 s each on 4 vCPUs (AMD EPYC, Intel Xeon).", "r²SCAN relaxation in VASP, 128 runs (156 atoms): 728 to 9,802 s each on 16 vCPUs (AMD EPYC, Intel Xeon).", "HSE06 single point in VASP, 4 runs (156 atoms): 1,035 to 1,265 s each on 16 vCPUs (AMD EPYC, Intel Xeon)."]}